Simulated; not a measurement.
{"material": "amorphous Bi₄₄Ba₄₀Pb₁₆ oxide", "family": "optical oxide films and glasses", "design": {"base": "Bi", "second": "Ba", "second_percent": 40, "third": "Pb", "third_percent": 16, "fourth": null, "fourth_percent": 0}, "nominal_atomic_percent": {"Ba": 18.02, "Bi": 19.82, "O": 54.95, "Pb": 7.21}, "method": "One cell of this glass, which learned potentials quenched from the melt and DFT then relaxed. One cell's values scatter about the glass's. Springs kept the hot anions from pairing. So fast a quench leaves more disorder than a real glass has, and the composition may really crystallise or unmix. VASP then calculated the cells in r²SCAN+rVV10 at one k-point, without spin. A cell counts as relaxed if no force is over 0.15 eV/Å. A learned potential proposes how the ions follow a strain or a field, and directions in which it slides are pinned. That can leave one cell's modulus a fifth too high. The moduli are Voigt's averages, an upper bound. Neighbours are counted within 1.32 times the cation's usual distance to its three nearest anions, and their means are over the cations. The mean bond length averages each kind of bond's median. The formation energy is from the elements' crystals and molecules, whose runs had their own cutoff and k-meshes, with no correction. The electrons' responses are plain r²SCAN's. ε∞ and the Born charges are from our DFT code, by perturbation theory on a 3×3×3 mesh, and the ions' part of κ from its r²SCAN+rVV10 forces at one k-point. For the charges and the ions' part, our DFT code first relaxed each cell's atoms and volume again, in r²SCAN+rVV10. ε∞, the other values and any relaxed structure shown are of the cells as VASP had relaxed them. The spectrum is VASP's, of independent electrons on a 2×2×2 mesh, with the empty bands raised by HSE06's shift. Tauc's line is fitted where α is 30,000 to 200,000 per cm, and no gap is given where it ends well below the cells' lowest transitions. The index is at 633 nm, from our DFT code's ε∞, with that spectrum's dispersion.", "check_against_measurements": {"summary": "Against measurements on dense films and bulk glasses of oxides and oxynitrides, this method's mean error, and its root-mean-square error in a change, were: density 1% low and 5% (45 cases); Young's modulus 18% low and 21% (29 cases); index 1% high and 3% (34 cases); dielectric constant κ 3% low and 37% (76 cases); Tauc gap 13% low and 23% (31 cases, and 1 with no value). Over amorphous materials of all sorts, they were 1% high and 2% for 50 bond lengths, and 1% high and 13% for 53 coordination numbers. No formation energy or thermal conductivity was compared. Those cases had ε∞, the Born charges and the forces from VASP, so the index and κ with our DFT code's haven't been compared with measurements.", "properties": {"density": {"bar": "met", "least_change_taken_as_resolved": "12%"}, "Young's modulus": {"bar": "missed, with an error in a change of 21% (23% among films), against a bar of 11% and 64% for predicting no change", "least_change_taken_as_resolved": "26%"}, "refractive index": {"bar": "missed, with an error in a change of 4.1% among films, against a bar of 3.5% and 19% for predicting no change", "least_change_taken_as_resolved": "7%"}, "dielectric constant κ": {"bar": "missed, with an error in a change of 37% (45% among films), against a bar of 15% and 90% for predicting no change", "least_change_taken_as_resolved": "57%"}, "Tauc gap": {"bar": "missed, with an error in a change of 23%, against a bar of 9% and 39% for predicting no change", "least_change_taken_as_resolved": "26%"}, "mean bond length": {"bar": "missed, with an error in a change of 2.7% among films, against a bar of 2% and 22% for predicting no change", "least_change_taken_as_resolved": "4%"}, "mean coordination number": {"bar": "missed, with an error in a change of 13% (15% among films), against a bar of 10% and 69% for predicting no change", "least_change_taken_as_resolved": "17%"}}}, "atoms_in_the_cell": {"Ba": 18, "Bi": 20, "O": 55, "Pb": 7}, "density_g_per_cm3": 6.997, "youngs_modulus_gpa": null, "mean_coordination": 4.844, "mean_bond_length_angstrom": 2.463, "formation_energy_ev_per_atom": -1.87, "static_dielectric_constant": 19.738, "refractive_index": 2.178, "tauc_gap_ev": 3.02, "bulk_modulus_gpa": null, "shear_modulus_gpa": null, "electronic_dielectric_constant": 4.399, "hse06_gap_between_levels_at_gamma_ev": 3.232, "failures": [], "structure_from_the_learned_potential": {"cubic_cell_side_angstrom": 13.198, "positions_angstrom": {"Ba": [[0.634, 6.466, 6.806], [11.353, 3.995, 3.498], [7.332, 4.266, 1.197], [7.413, 9.034, 8.14], [4.861, 12.163, 3.499], [2.002, 4.261, 1.034], [11.904, 3.367, 8.408], [8.273, 10.632, 4.57], [2.437, 9.962, 9.448], [10.768, 7.322, 4.787], [9.52, 5.921, 10.616], [6.36, 7.895, 11.882], [3.614, 5.441, 4.587], [8.261, 1.374, 3.144], [9.882, 9.824, 11.183], [0.791, 10.55, 4.722], [5.82, 11.679, 10.468], [1.263, 0.394, 1.835]], "Bi": [[12.807, 6.817, 12.53], [11.177, 12.463, 3.104], [11.042, 10.009, 7.09], [9.561, 7.89, 1.318], [12.777, 12.722, 8.462], [0.968, 1.837, 5.399], [9.065, 12.862, 9.569], [11.421, 2.19, 0.462], [4.565, 1.525, 0.354], [7.36, 11.194, 0.78], [0.737, 7.251, 2.781], [2.761, 0.271, 10.712], [12.403, 10.109, 0.757], [8.856, 4.442, 6.708], [1.88, 5.278, 10.079], [7.505, 6.558, 3.854], [5.846, 4.205, 11.05], [3.228, 12.557, 6.815], [4.834, 2.374, 3.759], [3.99, 8.992, 5.781]], "O": [[0.745, 11.951, 10.056], [5.254, 7.941, 4.475], [1.518, 5.718, 12.058], [1.732, 11.199, 7.157], [8.007, 11.424, 8.527], [13.048, 6.047, 4.221], [5.087, 8.947, 9.649], [7.456, 5.242, 11.892], [8.676, 8.294, 3.536], [12.993, 2.806, 1.644], [0.524, 10.962, 2.039], [2.924, 3.022, 3.349], [12.422, 8.819, 6.103], [2.48, 6.21, 2.508], [10.777, 1.098, 4.108], [9.443, 4.153, 8.671], [5.804, 4.134, 3.411], [12.543, 1.156, 9.756], [3.256, 11.528, 11.355], [12.453, 1.444, 6.63], [9.12, 5.419, 3.181], [8.363, 8.071, 10.163], [10.854, 11.488, 5.579], [8.441, 11.965, 11.313], [8.549, 2.464, 5.941], [4.822, 6.01, 10.751], [4.768, 0.757, 11.603], [2.158, 1.247, 7.123], [6.694, 6.885, 1.921], [3.405, 10.353, 4.38], [3.822, 12.703, 1.236], [3.915, 12.333, 8.742], [2.367, 7.18, 9.2], [6.864, 13.133, 4.929], [10.939, 11.866, 9.465], [5.747, 10.404, 12.81], [8.526, 9.483, 0.285], [2.258, 4.355, 6.639], [10.814, 4.715, 6.106], [1.309, 0.001, 4.526], [9.837, 2.887, 1.548], [2.401, 7.759, 5.529], [5.044, 3.757, 12.888], [11.672, 0.246, 1.259], [4.927, 2.519, 5.934], [9.393, 8.936, 6.448], [6.406, 1.4, 1.278], [6.433, 10.377, 2.533], [10.644, 7.675, 12.566], [12.925, 6.052, 1.283], [0.484, 8.625, 13.187], [13.156, 5.366, 9.323], [1.424, 0.595, 12.396], [11.268, 8.939, 2.164], [9.176, 12.155, 2.72]], "Pb": [[10.396, 0.627, 6.202], [12.683, 13.029, 11.619], [5.099, 8.444, 2.301], [3.496, 10.779, 0.203], [6.762, 1.172, 6.677], [3.557, 3.044, 7.661], [4.55, 7.002, 8.802]]}}, "structure_relaxed_by_dft": {"cubic_cell_side_angstrom": 12.87, "positions_angstrom": {"Ba": [[0.467, 6.488, 6.951], [11.128, 3.878, 3.34], [7.157, 4.18, 1.143], [7.156, 8.678, 7.871], [4.489, 11.925, 3.311], [2.097, 4.251, 1.262], [11.735, 3.343, 8.099], [7.844, 10.392, 4.521], [2.407, 9.471, 9.037], [10.607, 7.228, 4.49], [9.456, 5.774, 10.35], [6.04, 7.543, 11.531], [3.313, 5.466, 4.852], [8.019, 1.39, 3.066], [9.621, 9.684, 10.814], [0.713, 10.485, 4.675], [5.829, 11.55, 10.174], [1.117, 0.271, 1.692]], "Bi": [[12.262, 6.244, 12.631], [10.755, 11.973, 2.823], [10.593, 9.732, 6.988], [9.068, 7.689, 1.312], [12.747, 12.552, 7.913], [1.131, 2.045, 5.189], [8.984, 12.688, 9.067], [11.113, 2.11, 0.248], [4.25, 1.49, 0.347], [7.039, 10.998, 0.777], [0.895, 7.285, 2.86], [2.689, 0.245, 10.27], [12.059, 9.62, 0.616], [8.679, 4.483, 6.5], [1.627, 5.0, 10.115], [7.167, 6.381, 3.804], [5.733, 3.886, 10.735], [3.459, 12.47, 6.487], [4.766, 2.462, 3.883], [4.056, 9.087, 5.645]], "O": [[0.931, 11.633, 9.57], [5.057, 7.621, 4.389], [1.46, 5.673, 12.055], [2.35, 10.72, 6.751], [7.981, 11.063, 8.173], [0.549, 6.003, 4.499], [4.87, 8.452, 9.147], [7.302, 5.047, 11.549], [8.39, 8.171, 3.309], [12.715, 2.698, 1.449], [0.356, 10.638, 2.03], [2.781, 3.1, 3.618], [12.184, 8.671, 6.092], [2.745, 6.396, 2.489], [10.563, 1.008, 3.801], [9.24, 4.014, 8.443], [5.657, 4.291, 3.536], [12.469, 1.185, 9.35], [3.312, 11.174, 10.802], [12.121, 1.426, 6.335], [8.932, 5.353, 3.091], [8.11, 7.855, 9.934], [10.575, 11.148, 5.391], [8.416, 11.963, 10.912], [8.346, 2.547, 5.646], [4.536, 5.567, 10.39], [4.707, 0.836, 11.296], [2.016, 1.115, 7.044], [6.48, 6.674, 1.81], [3.111, 9.734, 3.925], [3.656, 12.27, 1.021], [4.163, 12.515, 8.44], [2.191, 6.747, 9.079], [6.539, 0.039, 4.882], [10.869, 11.697, 8.872], [5.538, 10.049, 12.359], [8.297, 9.364, 0.239], [1.753, 3.875, 6.687], [10.662, 4.792, 5.912], [1.853, 0.134, 4.424], [9.565, 2.853, 1.386], [2.747, 7.698, 6.405], [4.873, 3.626, 12.616], [11.268, 0.123, 0.995], [4.753, 2.575, 6.077], [9.083, 8.521, 6.141], [5.981, 1.38, 1.511], [6.113, 10.204, 2.493], [10.692, 7.743, 12.131], [12.589, 5.779, 1.856], [0.483, 7.987, 0.365], [12.49, 5.346, 9.57], [1.352, 0.379, 12.032], [10.853, 8.693, 2.115], [8.696, 11.82, 2.555]], "Pb": [[10.104, 0.622, 5.902], [12.34, 12.536, 11.1], [4.619, 8.119, 2.235], [3.331, 10.368, 12.841], [6.654, 1.259, 6.658], [3.314, 2.876, 7.814], [4.283, 6.508, 8.357]]}}, "notes_on_the_results": {"why_null": "Values of youngs_modulus_gpa, bulk_modulus_gpa and shear_modulus_gpa that aren't known to be sound are left out."}, "run_times": ["r²SCAN response to a field in our DFT code, 8 runs (100 to 102 atoms): 50 to 63 s each on one H100.", "r²SCAN+rVV10 relaxation in our DFT code, 4 runs (100 to 102 atoms): 76 to 334 s each on 8 vCPUs (AMD EPYC, Intel Xeon).", "r²SCAN+rVV10 force constants in our DFT code, along moves proposed by the learned potential PET-MAD-S 1.6, 4 runs (100 to 102 atoms): 207 to 830 s each on 8 vCPUs (AMD EPYC, Intel Xeon)."]}